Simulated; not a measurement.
{"formula": "Cu3VTe4", "space_group": "P-43m", "property": "a calculation that gave no result", "of": {"calculation": "a core-hole calculation", "settings": {"element": "V", "functional": "hse06"}}, "method": {"name": "a core-hole calculation in HSE06, for the crystal as relaxed in r²SCAN+rVV10", "program": "dft"}, "notes": ["The remaining notes are on the crystal's structure and ground state.", "r²SCAN+rVV10 puts Cu's and Ag's filled d levels too high, so such a compound's gap is typically 0.6 to 1.1 eV too narrow, and can close."], "structure": {"cell": {"a": 5.846}, "sites": [["Cu", "3c", 0, 0.5, 0.5], ["V", "1b", 0.5, 0.5, 0.5], ["Te", "4e", 0.2467, 0.2467, 0.2467]], "relaxed_in": "r²SCAN+rVV10", "starting_structure": "a calculated one from the Materials Project"}, "ground_state": {"method": "r²SCAN+rVV10", "program": "dft", "energy_above_hull_meV_per_atom": 0, "magnetic_order": "none"}, "notes_on_the_results": {"notes": ["The DFT code gave no binding energy, since with the hole the supercell's moments or occupations changed by more than it allows for a hole."]}, "run_times": {"this_calculation": ["HSE06 single point (8 atoms, 32 k-points): 14 s on 16 vCPUs (AMD EPYC).", "r²SCAN DFPT permittivity and Born charges with their ground state (8 atoms, 256 k-points, further k-points of its own for the field's response): 20 s on 16 vCPUs (AMD EPYC).", "pydefect, image-charge correction: 2 s on 4 vCPUs (AMD EPYC).", "HSE06 ΔSCF core-level binding energy from a ground state and a spin-polarised core-hole run, with its final state rejected (32 atoms, 2×2×2 k-mesh): 39 min on 16 vCPUs (AMD EPYC).", "Together these used 10 vCPU-hours."]}}